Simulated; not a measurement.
{"series": "Loss of Br from MnBrₙ as a radical, in the gas", "what_changes": "the number of ligands, n", "about": "These values are gathered from the members' own records, and the series may have further members that aren't given here. A pair of members is compared in the methods that have both. The methods disagree on it if two put it in opposite orders, each by more than any stated margin, and it's otherwise too close to tell if one is within that margin. Signs are counted likewise. A percentage is null where the mean size is within the margin. Agreement between methods doesn't show that they're right.", "quantities": [{"quantity": "the reaction's enthalpy at 298 K, in kJ/mol", "methods_and_checks": ["Single points, in Gaussian bases, on PBE0-D3(BJ) structures, with shared vibrational and spin–orbit terms. CCSD(T) is in a triple-zeta basis, with MP2's correction to quadruple zeta. A member may never have been made. The check that follows covers only the members that are marked as within it. On 30 measured transition metals' bond enthalpies (nearly all to F, Cl or methyl, and none of them to Zr or Hf), ωB97M-V is off by a mean of 18 kJ/mol (4.8%), and passes the marks that were set beforehand."], "members": [{"member": "MnBr3", "note": "It's within the check. CCSD(T) is unsure for MnBr3, whose T1 diagnostic is 0.041.", "ωB97M-V": 95.1, "PBE0-D3(BJ)": 121.5, "r²SCAN-D4": 167.2, "ωB97M(2)": 116.1, "CCSD(T)": 104.3}, {"member": "MnBr2", "note": "It's within the check.", "ωB97M-V": 380.5, "PBE0-D3(BJ)": 377.7, "r²SCAN-D4": 380.8, "ωB97M(2)": 378.0, "CCSD(T)": 377.9}, {"member": "MnBr", "note": "It's within the check.", "ωB97M-V": 260.8, "PBE0-D3(BJ)": 311.5, "r²SCAN-D4": 342.5, "ωB97M(2)": 293.8, "CCSD(T)": 279.3}], "agreement": {"margin": 4.0, "all methods": {"on_each_member's_sign": {"agree": 3, "disagree": 0}, "on_each_pair's_order": {"agree": 3, "disagree": 0}}, "PBE0-D3(BJ) against ωB97M-V": {"on_each_member's_sign": {"agree": 3, "disagree": 0}, "on_each_pair's_order": {"agree": 3, "disagree": 0}, "mean_difference": 24.8, "mean_absolute_difference_as_percent_of_the_mean_size": 10.9, "mean_absolute_difference_in_changes_between_members_as_percent_of_their_mean_size": 18.7}, "r²SCAN-D4 against ωB97M-V": {"on_each_member's_sign": {"agree": 3, "disagree": 0}, "on_each_pair's_order": {"agree": 3, "disagree": 0}, "mean_difference": 51.4, "mean_absolute_difference_as_percent_of_the_mean_size": 20.9, "mean_absolute_difference_in_changes_between_members_as_percent_of_their_mean_size": 28.5}, "ωB97M(2) against ωB97M-V": {"on_each_member's_sign": {"agree": 3, "disagree": 0}, "on_each_pair's_order": {"agree": 3, "disagree": 0}, "mean_difference": 17.2, "mean_absolute_difference_as_percent_of_the_mean_size": 7.7, "mean_absolute_difference_in_changes_between_members_as_percent_of_their_mean_size": 12.4}, "CCSD(T) against ωB97M-V": {"on_each_member's_sign": {"agree": 3, "disagree": 0}, "on_each_pair's_order": {"agree": 3, "disagree": 0}, "mean_difference": 8.37, "mean_absolute_difference_as_percent_of_the_mean_size": 4.1, "mean_absolute_difference_in_changes_between_members_as_percent_of_their_mean_size": 7.4}}}, {"quantity": "the length of the bond that breaks, in Å", "methods_and_checks": ["Relaxed in PBE0-D3(BJ), in the DFT code. On 33 measured gas-phase bond lengths, PBE0-D3(BJ) is off by a mean of 0.009 Å (0.5%), and passes the marks that were set beforehand."], "members": [{"member": "MnBr3", "PBE0-D3(BJ)": 2.289}, {"member": "MnBr2", "PBE0-D3(BJ)": 2.317}, {"member": "MnBr", "PBE0-D3(BJ)": 2.381}]}]}